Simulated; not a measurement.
{"formula": "RbHgGeSe3", "space_group": "C2/m", "property": "Bader charges", "method": {"name": "r²SCAN+rVV10, with Bader's analysis of the density", "program": "our DFT code", "known_error": "In our tests on over 100 crystals, our DFT code's and VASP's mean charges of an element differed by 0.01 e in the median, and by about 0.3 e at most, in perchlorates, where our DFT code's match a calculation with all the electrons."}, "notes": ["Sites are numbered by element in the order of the structure's list, and are given only where an element's atoms differ by 0.05 e or more.", "A Bader charge is not an oxidation state: in a salt it's usually smaller, and in an alloy it also counts how the atoms share the space.", "Our own script averages the atoms' charges, and gives any maximum of the density on a bond between two like atoms of a non-metal or metalloid to those atoms.", "The values leave out spin–orbit coupling.", "The remaining notes are on the crystal's structure and ground state.", "Without spin–orbit coupling, a narrow gap in r²SCAN+rVV10 of a compound of Sb, Te, Hg or Tl can be too wide as well as too narrow."], "values": {"mean_charges_e": {"Rb": 0.82, "Hg": 0.38, "Ge": 0.77, "Se": -0.66}, "charges_of_unlike_sites_e": {"Se1": -0.83, "Se2": -0.57}, "mean_basin_volumes_Å3": {"Rb": 28.1, "Hg": 28.5, "Ge": 17.2, "Se": 35.4}}, "structure": {"cell": {"a": 12.09, "b": 7.781, "c": 8.623, "beta": 117.52}, "sites": [["Rb", "4i", 0.1852, 0, 0.7115], ["Hg", "4g", 0, 0.2381, 0], ["Ge", "4i", 0.4688, 0, 0.3416], ["Se", "4i", 0.2621, 0, 0.1411], ["Se", "8j", 0.0789, 0.2516, 0.3201]], "relaxed_in": "r²SCAN+rVV10", "starting_structure": "a calculated one from the Alexandria database"}, "ground_state": {"method": "r²SCAN+rVV10", "program": "our DFT code", "energy_above_hull_meV_per_atom": 42, "magnetic_order": "none"}, "run_times": {"this_property": ["Our DFT code, r²SCAN+rVV10 single point with Bader charges (12 atoms, 120 k-points): 24 s on 16 vCPUs (Intel Xeon)."]}}